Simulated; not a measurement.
{"formula": "AlN", "space_group": "Fm-3m", "property": "point defect", "of": {"defect": "Mg on Al's site"}, "method": {"name": "r²SCAN supercell at one k-point, searched from several starting structures in PBEsol, corrected for its size, and set against HSE06's band edges", "program": "VASP 6.6.1, with our DFT code for the band edges and the permittivity, and pydefect 0.10.1 for the correction", "known_error": "Twenty-four acceptors' levels were 0.26 eV from measured ones on average, and mostly too deep; formation energies were 0.5 eV off for Schottky and Frenkel pairs, nearly all in halides, and a like calculation of neutral oxygen vacancies was 0.8 eV off."}, "notes": ["Charges from +1 to −1 were calculated, in a supercell of 78 atoms whose images lie 9.5 Å apart. There, at one mean-value k-point, away from Γ, VASP relaxed eight defect structures with PBEsol, and then, with r²SCAN, the best at each charge that the defect held. A relaxation stops, often at its first step in the second functional, once it is predicted to gain under 4 meV more in the first or 8 meV in the second, and that gain is counted. One that runs out of steps may have up to 50 meV left. The size correction (after Kumagai and Oba) uses a static permittivity of 17.9.", "Aligned by the mean electrostatic potential, HSE06's valence-band top lies 0.67 eV below r²SCAN's, and its conduction-band bottom 0.14 eV below r²SCAN's, whose gap is 5.53 eV with the supercell's settings. Unless it is said below, a deep level stays put while those edges move, so its depth changes by that edge's shift.", "The remaining notes are on the crystal's structure and ground state.", "A real form can lie above another if it is made at high pressure or temperature. DFT can also misrank two forms, as r²SCAN puts rutile above anatase, and hcp Co above bcc.", "The gap in r²SCAN is typically 20 to 30% too narrow, by our tests."], "caution": "Some of these results are doubtful; see the notes after them.", "structure": {"cell": {"a": 4.038}, "sites": [["Al", "4a", 0, 0, 0], ["N", "4b", 0.5, 0.5, 0.5]], "relaxed_in": "r²SCAN", "starting_structure": "a calculated one from the Materials Project"}, "values": {"host_band_gap_eV": 6.06, "stable_charges": [0, -1], "transition_levels": [{"charges": "0/-1", "above_valence_band_eV": 0.05, "below_conduction_band_eV": 6.0, "kind": "shallow acceptor"}], "formation_energy_with_fermi_level_at_valence_band_top_eV": {"0": 1.89, "-1": 1.95}, "formation_energy_with_fermi_level_in_mid_gap_eV": -1.08, "growth_for_these_energies": {"favours_the_defect": "most", "chemical_potentials_from_elements_at_0_K_eV": {"Mg": -0.85, "Al": -1.89}, "in_equilibrium_with": ["N₂ gas at 1000 K and 1 bar", "solid Mg₃N₂ from the Materials Project"]}}, "measured": ["Measured on AlN (P63mc): defect level above the valence band 510 meV (for Mg, acceptor, approximate value, optical and electrical measurements).", "Measured on AlN (P63mc): defect level above the valence band 630 meV, or 0.63 eV (for Mg, acceptor, activation energy).", "Measured on AlN (P63mc): defect level above the valence band 630 meV (for Mg, acceptor activation energy).", "Measured on AlN (wurtzite, P63mc): defect level above the valence band 0.51 eV (for Mg, acceptor).", "Measured on AlN (P63mc): defect level above the valence band 530 meV (for Mg, acceptor).", "Measured on AlN (wurtzite, P63mc): defect level above the valence band 510 meV (for Mg, acceptor activation energy)."], "ground_state": {"method": "r²SCAN", "program": "our DFT code", "energy_above_hull_meV_per_atom": 169, "magnetic_order": "none"}, "notes_on_the_results": {"notes": ["The level (0/−1) is shallow: no deeper state of its hole was found by a search that began in PBEsol, and a hydrogen-like model with a calculated band mass of 1.3 free-electron masses binds it by roughly 0.054 eV.", "At a charge of −1, it has 6 N at 2.09 Å, where Al had 6 N at 2.02 Å.", "N₂ is taken as no richer than at 1000 K and 1 bar, and all else is at 0 K. With the Fermi level less than 4.11 eV below the conduction-band bottom its energy is below zero, so it would form until it had pushed the Fermi level back.", "Only the nearest neighbours are listed, so longer bonds may be left out. HSE06 often makes so wide a gap too narrow, by a few tenths of an eV or, in the widest, by over 2 eV, so levels may lie further from one edge or both than is given, and one just inside the true gap may be missed. The edges' error also passes into the formation energies of charged states, and of those with a shallow or localised carrier.", "The remaining notes are on the crystal's structure and ground state.", "The crystal lies 169 meV per atom above another structure of this formula, a measured one (COD 9008860) in space group P6_3mc."]}, "run_times": {"this_property": ["Our DFT code, r²SCAN single point (2 atoms, 8×8×8 k-mesh): 4 s on 4 vCPUs (Intel Xeon).", "Our DFT code, HSE06 single point with band energies (2 atoms, 7×7×7 k-mesh, bands at 1 k-point): 4 s on 16 vCPUs (AMD EPYC).", "Our DFT code, r²SCAN single point with band energies (2 atoms, 10×10×10 k-mesh, bands at 4 k-points): 2 s on 4 vCPUs (AMD EPYC).", "Our DFT code, r²SCAN DFPT Γ-point phonons, permittivity and Born charges with their ground state (2 atoms, 8×8×8 k-mesh, further k-points of its own for the field's response): 5 s on 4 vCPUs (AMD EPYC).", "pydefect, finite-size charge corrections, 8 runs: 2 to 3 s each on 4 vCPUs (AMD EPYC), summing to 20 s.", "Its runs, timed or not, include those on the perfect crystal, and any on an element, but not those behind its hull of competing phases."]}}